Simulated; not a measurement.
{"formula": "InSeS", "space_group": "P2_1/c", "property": "orbital make-up of the electronic states", "method": {"name": "r²SCAN+rVV10, with Löwdin's projections of the states", "program": "our DFT code", "known_error": "In our tests on 61 crystals, our DFT code and VASP agreed within 0.05 eV on a centre and 1 point on a share nine times in ten, but another choice of orbitals often changes a share by 10 to 60% of itself, and typically moves a centre by 0.1 eV, or by 0.3 for an early metal's d and 0.7 for a metal's p."}, "notes": ["Our DFT code projects the states on free atoms' orbitals, made orthogonal by Löwdin's method, and our own script averages over energy, so counts and shares are approximate.", "A shell's centre is the mean energy of the middle 80% of its filled states, over all its element's atoms, and its marks are the means around their 10% and 90% points. Its count includes its share of the bonds, so a formally empty shell has one too.", "Energies are from the valence-band top, and states are counted down to −17 eV. A shell may have gaps between its marks, so its centre is a mean and needn't be a level. Weight in a distant band can pull a mark far out, and the centre too.", "The shares of the highest filled and the lowest empty state are means over any states that are degenerate with them. Those within 0.3 eV can differ, since a flatter band nearby can outweigh that state.", "The rest of the states lies in shells that aren't named, such as most elements' outer s, or in no orbital, as between the atoms.", "These states are calculated without spin–orbit coupling, which would split In 5p and Se 4p.", "The remaining notes are on the crystal's structure and ground state.", "The gap in r²SCAN+rVV10 is typically 20 to 30% too narrow, by our tests."], "values": {"filled_shells": {"In 5s": {"electrons_per_atom": 1.0, "centre_eV": -5.99, "lower_mark_eV": -12.6, "upper_mark_eV": -3.1}, "In 5p": {"electrons_per_atom": 1.6, "centre_eV": null, "lower_mark_eV": null, "upper_mark_eV": -1.4}, "Se 4p": {"electrons_per_atom": 4.2, "centre_eV": -2.78, "lower_mark_eV": -5.9, "upper_mark_eV": -0.6}, "S 3p": {"electrons_per_atom": 4.7, "centre_eV": -2.19, "lower_mark_eV": -5.1, "upper_mark_eV": -0.5}}, "shares_within_0.3_eV_of_the_valence_band_top_percent": {"S 3p": 53, "Se 4p": 41, "In 5p": 2, "In 5s": 1, "the rest": 3}, "shares_within_0.3_eV_of_the_conduction_band_bottom_percent": {"Se 4p": 41, "In 5s": 21, "S 3p": 14, "In 5p": 8, "the rest": 15}, "shares_of_the_highest_filled_state_percent": {"Se 4p": 50, "S 3p": 43, "In 5p": 2, "In 5s": 2, "the rest": 3}, "shares_of_the_lowest_empty_state_percent": {"Se 4p": 35, "In 5s": 28, "S 3p": 13, "In 5p": 7, "the rest": 17}}, "structure": {"cell": {"a": 5.402, "b": 8.576, "c": 6.69, "beta": 91.77}, "sites": [["In", "4e", 0.0271, 0.0781, 0.2452], ["Se", "4e", 0.3508, 0.5966, 0.5383], ["S", "4e", 0.1678, 0.1604, 0.5877]], "relaxed_in": "r²SCAN+rVV10", "starting_structure": "a calculated one from the Alexandria database"}, "ground_state": {"method": "r²SCAN+rVV10", "program": "our DFT code", "energy_above_hull_meV_per_atom": 94, "magnetic_order": "none"}, "notes_on_the_results": {"notes": ["Part of In 5p lies far down, among the s bands, which pull its lower mark down to −13.3 eV, and can pull its centre too, which comes out at −5.70 eV, so neither is given as a value."]}, "run_times": {"this_property": ["Our DFT code, r²SCAN+rVV10 single point with density of states (12 atoms, 60 k-points, 693-point k-mesh for the density of states): 29 s on 16 vCPUs (AMD EPYC)."]}}